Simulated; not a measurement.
{"formula": "NaPb", "space_group": "I4_1/acd", "property": "Bader charges", "method": {"name": "r²SCAN, with Bader's analysis of the density", "program": "our DFT code", "known_error": "In our tests on over 100 crystals, our DFT code's and VASP's mean charges of an element differed by 0.01 e in the median, and by about 0.3 e at most, in perchlorates, where our DFT code's match a calculation with all the electrons."}, "notes": ["A Bader charge is not an oxidation state: in a salt it's usually smaller, and in an alloy it also counts how the atoms share the space.", "Our own script averages the atoms' charges, and gives any maximum of the density on a bond between two like atoms of a non-metal or metalloid to those atoms.", "The values leave out spin–orbit coupling.", "The remaining notes are on the crystal's structure and ground state.", "Without spin–orbit coupling, the gap in r²SCAN of a compound of Pb, Bi or Po can be far wider than the real one, as it is in PbTe and Bi₂Te₃."], "caution": "The crystal's structure or ground state is in some doubt; see the notes after the results.", "structure": {"origin_choice": 2, "cell": {"a": 10.589, "c": 17.844}, "sites": [["Na", "16e", 0.117, 0, 0.25], ["Na", "16f", 0.1283, 0.3783, 0.125], ["Pb", "32g", 0.0697, 0.1193, 0.4381]], "relaxed_in": "r²SCAN", "starting_structure": "a measured one from the Crystallography Open Database"}, "values": {"mean_charges_e": {"Na": 0.79, "Pb": -0.79}, "mean_basin_volumes_Å3": {"Na": 12.2, "Pb": 50.4}}, "ground_state": {"method": "r²SCAN", "program": "our DFT code", "energy_above_hull_meV_per_atom": 0, "magnetic_order": "none"}, "notes_on_the_results": {"notes": ["The remaining notes are on the crystal's structure and ground state.", "Only estimates put some other structures of this formula higher, so one may still be lower. They rest partly on stored DFT results in ABINIT's r²SCAN and our DFT code's r²SCAN, shifted by a fit to the scale of our DFT code's r²SCAN, and partly on a structure that a learned potential relaxed, and DFT didn't.", "The ground state's band edges weren't searched for again with spin–orbit coupling, so its gap with that may be too wide."]}, "run_times": {"this_property": ["Our DFT code, r²SCAN single point with Bader charges (32 atoms, 75 k-points): 28 s on 16 vCPUs (AMD EPYC)."]}}